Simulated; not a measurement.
{"film": "amorphous GeO₂", "gas": "CH₃OH", "bond": "Ge–O", "reaction": "Ge–O + CH₃OH → Ge–OCH₃ + H–O", "method": "Plane-wave PAW DFT in VASP 6.6.1, at Γ, in fixed periodic cells with one molecule and no spin. The learned potential PET-MAD, with D3(BJ), proposed paths from each bond's roomiest sides, chose the bonds that DFT repeats, and chose the optimiser's steps. r²SCAN+rVV10 converged every minimum and saddle on its own forces at 400 eV, and relaxed down both sides of each saddle. Vibrations, and the energies that an outcome or a doubt quotes, are also at those settings. The other energies are single points at those structures, at 600 eV and with harder PAW datasets for most non-metals, in r²SCAN+rVV10, r²SCAN, rev-vdW-DF2 and PBE0-D3(BJ), of which the last three may prefer other structures. The top and the products were also tried as a triplet and with opposed spins, in r²SCAN+rVV10.", "cells": "The film is modelled by 6 periodic cells, with no surface, which were chosen from 11 for a low energy and a wide gap. First the learned potential PET-MAD-S 1.6 quenched them from the melt at a median of about 60 K/ps, with springs to keep hot anions from pairing. r²SCAN, in an earlier build of our DFT code, then aged each by keeping whichever of over 100 local disturbances lowered it, and r²SCAN+rVV10 relaxed it to zero stress. This record uses 3 of them, with their atoms relaxed again in VASP.", "atoms_in_a_cell": {"Ge": 36, "O": 72}, "check_against_measurements": "These reactions missed our check against the literature, which is thin, and covers only H₂O and H₂ at Si–O, Ge–O, Si–Si and Si–N. With zero-point energies, r²SCAN+rVV10's lowest energies of reaction were 0.5 to 1.6 eV under four measured enthalpies, in silica, a sodium silicate and amorphous silicon, with one sign right. That mean error of 1.1 eV, or 530% of their size, misses both our first mark of 35% and the looser 0.3 eV that replaced it. Looking afterwards, we found each measured value between our lowest and typical ones, so these quickly made cells' most strained bonds are probably weaker than those that such measurements see. Only two of three measured orders were right, as H₂ came out harder to free from silicon than from its nitride. Two barriers met their mark of 25% on average, which says little: H₂'s release from silicon was 36% too high, and SiO₂'s typical barrier for H₂O matched a value that a model only extrapolates from the growth of cracks.", "known_errors": "In 14 such reactions of small molecules, all four functionals put the top too low against CCSD(T), by 0.16 to 0.23 eV on average (12 to 18%). So their agreement doesn't bound the error, and a rate may be 10³ to 10⁴ times too high at 25 °C, though tunnelling would raise the true one. Their energies of reaction were 0.03 to 0.05 eV off (4 to 8%). At 26 bonds in films, none of them a sulphide or selenide, our second DFT code agreed in r²SCAN+rVV10 to about 0.01 eV (1 to 2%). So did a 2×2×2 mesh, but for In₂O₃ and silicon's Si–Si, where it was 0.05 to 0.08 eV higher (3 to 13%). The search can miss the molecule's lowest pose near a bond, which leaves a barrier too low. The rest is by the learned potential. In a cell twice as wide, tops moved by 0.05 eV on average (3%) and products by 0.08 eV (13%), mostly down. The choice of random bonds leaves a typical value unsure by about 0.2 eV (11% of a top, and 27% of an energy of reaction), and a lowest value depends on these cells' few most strained bonds. In eight cases of silicon's compounds with no metal, a search with twice the effort moved no lowest or median top or energy of reaction by over 0.07 eV (7% of their mean size).", "definitions": "The molecule H–Y splits across one of the film's bonds M–X, to give M–Y and X–H. Here M is Ge, X is O, and Y is the molecule's O. Energies over the free gas include the strain of making room in a cell of fixed volume, which a surface would spare, and which can outweigh the bonds' own energies in a dense film or for a large molecule. The molecule reacts alone, inside the film. A second molecule, a surface, a charge or a radical can lower the barrier greatly. Other reactions, as where H goes to an atom that isn't bonded to M, weren't searched, and may be easier or end lower. These products too may lie lower once they have moved further apart. The top is the path's highest saddle, and the barrier counts from the lowest minimum found before it, which is usually the intact molecule near the bond or bound to M. Its way through the film to that minimum isn't included, and may be the slower step. The potential also proposed other forms of the molecule and of the products near the path's two ends, and the ways between those and the path weren't followed. The energy of reaction is that of the products' lowest form found. Where the film relaxed lower once the gas was taken away, energies count from that. Rates are for one bond, by harmonic transition-state theory, with no tunnelling or back reaction. Only the molecule, M, X and X's own H vibrate, none more softly than 60 cm⁻¹. A prefactor goes with the barrier as given, and so holds the zero-point term. The rate at 1 bar is the rate once there times the chance that a molecule is there, in equilibrium with an ideal gas, and free energies have each gas at 1 bar. The film needn't last at these temperatures.", "search": "The cells have 432 such bonds. The potential searched 24 at random, and 24 more whose tops or products were their cell's lowest in a quicker look at the rest. At the random ones it found a saddle at 24. Those counts aren't DFT's. At each bond with a barrier the potential then tried eight more poses of the intact molecule, and any in which the film had moved far or settled was passed over. DFT relaxed the lowest if it looked likely to add at least 0.08 eV and a tenth to the barrier, beyond any lasting change of the film at the path's start. ", "summary_eV": {"the lowest top over the free gas": {"r²SCAN+rVV10": -0.26, "r²SCAN": 0.05, "rev-vdW-DF2": -0.26, "PBE0-D3(BJ)": -0.07, "note": "M and X stay bonded."}, "the barrier at the bond with the lowest top": {"r²SCAN+rVV10": 0.55, "r²SCAN": 0.54, "rev-vdW-DF2": 0.47, "PBE0-D3(BJ)": 0.54, "note": "M and X stay bonded."}, "the lowest energy of reaction": {"r²SCAN+rVV10": -0.91, "r²SCAN": -0.56, "rev-vdW-DF2": -0.82, "PBE0-D3(BJ)": -0.62, "note": "M and X stay bonded."}, "a typical top over the free gas": {"r²SCAN+rVV10": 0.79, "r²SCAN": 1.21, "rev-vdW-DF2": 0.95, "PBE0-D3(BJ)": 1.08, "note": "It's over 3 bonds. M and X stay bonded at 1 of them. A doubt at one of them: The path's stretches weren't all joined by saddles' own descents, so it may have a further hump."}, "a typical barrier": {"r²SCAN+rVV10": 1.73, "r²SCAN": 1.77, "rev-vdW-DF2": 1.7, "PBE0-D3(BJ)": 1.81, "note": "It's over 3 bonds. M and X stay bonded at 1 of them. A doubt at one of them: The path's stretches weren't all joined by saddles' own descents, so it may have a further hump."}, "a typical energy of reaction": {"r²SCAN+rVV10": 0.24, "r²SCAN": 0.65, "rev-vdW-DF2": 0.45, "PBE0-D3(BJ)": 0.48, "note": "It's over 3 bonds. M and X stay bonded at 1 of them."}}, "methods_agree_on": {"the sign of the lowest energy of reaction": true, "the sign of a typical energy of reaction": true, "the order of the bonds' tops": true, "the order of their energies of reaction": true}, "bonds": [{"cell": 1, "atoms_M_and_X": [17, 97], "chosen_for": "low products", "outcome": "The path has one saddle. M and X stay bonded in the products.", "over_the_free_gas_and_the_bare_film_eV": {"before the top": {"r²SCAN+rVV10": -1.05, "r²SCAN": -0.71, "rev-vdW-DF2": -0.89, "PBE0-D3(BJ)": -0.8}, "top": {"r²SCAN+rVV10": -0.13, "r²SCAN": 0.23, "rev-vdW-DF2": -0.02, "PBE0-D3(BJ)": 0.18}, "products": {"r²SCAN+rVV10": -0.91, "r²SCAN": -0.56, "rev-vdW-DF2": -0.82, "PBE0-D3(BJ)": -0.62}}, "barrier_eV": {"r²SCAN+rVV10": 0.92, "r²SCAN": 0.94, "rev-vdW-DF2": 0.87, "PBE0-D3(BJ)": 0.99}, "r²SCAN+rVV10": {"zero-point_energies_to_add_eV": {"before the top": 0.08, "top": -0.06, "products": 0.04}, "top's_imaginary_wavenumber_with_the_rest_of_the_film_held_per_cm": 1136, "bare_film": {"M's_neighbours_Å": "O 1.73, O 1.75, O 1.75, O 1.77", "X's_neighbours_Å": "Ge 1.77, Ge 1.78", "angles_at_X_from_M_degrees": [111], "distances_Å": {"M–X": 1.77}, "Bader_charges": {"M": 2.52, "X": -1.2}, "gap_at_Γ_eV": {"r²SCAN+rVV10": 3.92, "PBE0-D3(BJ)": 6.01}}, "before the top": {"distances_Å": {"M–X": 1.78, "M–Y": 2.01, "Y–H": 0.98, "X–H": 2.34}, "Bader_charges": {"M": 2.55, "X": -1.2, "Y": -1.22, "H": 0.67}, "Y's_neighbours_Å": "H 0.98, C 1.45, Ge 2.01", "other_bonds_changed": {"made": {"Ge–O": 1}}, "gap_at_Γ_eV": {"r²SCAN+rVV10": 3.63, "PBE0-D3(BJ)": 5.72}}, "top": {"distances_Å": {"M–X": 1.89, "M–Y": 1.88, "Y–H": 1.23, "X–H": 1.23}, "Bader_charges": {"M": 2.54, "X": -1.24, "Y": -1.21, "H": 0.66}, "other_bonds_changed": {"made": {"Ge–O": 1}}, "gap_at_Γ_eV": {"r²SCAN+rVV10": 3.73, "PBE0-D3(BJ)": 5.79}}, "products": {"distances_Å": {"M–X": 1.81, "M–Y": 1.77, "Y–H": 2.64, "X–H": 0.98}, "Bader_charges": {"M": 2.52, "X": -1.27, "Y": -1.17, "H": 0.67}, "Y's_neighbours_Å": "C 1.45, Ge 1.77", "other_bonds_changed": {"made": {"Ge–O": 1}}, "gap_at_Γ_eV": {"r²SCAN+rVV10": 3.1, "PBE0-D3(BJ)": 5.17}}, "atoms_about_M_at_the_top_Å": "Ge(M) 0.00 0.00 0.00; O 1.23 -0.85 0.87; O -1.13 0.63 1.22; O -1.06 -1.40 -0.66; O(Y) 0.41 1.72 -0.65; O(X) 0.65 -0.15 -1.77; H(H) 0.75 1.06 -1.63; Ge -0.32 -1.45 -2.60; C 0.77 2.92 0.06; H 1.56 2.70 0.79; H -0.12 3.29 0.58; O 0.70 -2.88 -2.45; H 1.10 3.65 -0.67; O -0.31 -0.63 -4.19; O 3.04 2.18 -2.16", "rates": {"25 °C": {"log10_prefactor_per_s": 14.8, "log10_rate_once_there_per_s": -0.9, "log10_rate_at_1_bar_per_s": -0.9, "its_range_over_the_methods": [-1.9, 0.0], "free_energy_of_reaction_eV": -0.38}, "400 °C": {"log10_prefactor_per_s": 13.6, "log10_rate_once_there_per_s": 6.7, "log10_rate_at_1_bar_per_s": 5.5, "its_range_over_the_methods": [2.8, 5.5], "free_energy_of_reaction_eV": 0.21}, "900 °C": {"log10_prefactor_per_s": 13.3, "log10_rate_once_there_per_s": 9.3, "log10_rate_at_1_bar_per_s": 5.2, "its_range_over_the_methods": [3.7, 5.2], "free_energy_of_reaction_eV": 0.95}}}}, {"cell": 1, "atoms_M_and_X": [23, 51], "chosen_for": "a low top", "outcome": "The path has one saddle. The barrier counts from another minimum of the molecule's, which lies 0.44 eV under the path's start. The molecule rests on another atom than M, and the barrier includes its move from there, where it may split more easily.", "over_the_free_gas_and_the_bare_film_eV": {"before the top": {"r²SCAN+rVV10": -1.05, "r²SCAN": -0.71, "rev-vdW-DF2": -0.9, "PBE0-D3(BJ)": -0.87}, "top": {"r²SCAN+rVV10": -0.25, "r²SCAN": 0.09, "rev-vdW-DF2": -0.18, "PBE0-D3(BJ)": -0.07}, "products": {"r²SCAN+rVV10": -0.66, "r²SCAN": -0.33, "rev-vdW-DF2": -0.6, "PBE0-D3(BJ)": -0.54}}, "barrier_eV": {"r²SCAN+rVV10": 0.8, "r²SCAN": 0.8, "rev-vdW-DF2": 0.73, "PBE0-D3(BJ)": 0.8}, "r²SCAN+rVV10": {"zero-point_energies_to_add_eV": {"before the top": 0.08, "top": -0.05, "products": 0.05}, "top's_imaginary_wavenumber_with_the_rest_of_the_film_held_per_cm": 620, "bare_film": {"M's_neighbours_Å": "O 1.74, O 1.75, O 1.77, O 1.77", "X's_neighbours_Å": "Ge 1.75, Ge 1.77", "angles_at_X_from_M_degrees": [124], "distances_Å": {"M–X": 1.77}, "Bader_charges": {"M": 2.5, "X": -1.25}, "gap_at_Γ_eV": {"r²SCAN+rVV10": 3.92, "PBE0-D3(BJ)": 6.01}}, "before the top": {"distances_Å": {"M–X": 1.77, "M–Y": 4.78, "Y–H": 0.99, "X–H": 4.48}, "Bader_charges": {"M": 2.49, "X": -1.26, "Y": -1.21, "H": 0.66}, "Y's_neighbours_Å": "H 0.99, C 1.45, Ge 1.99", "other_bonds_changed": {"made": {"Ge–O(Y)": 1}}, "gap_at_Γ_eV": {"r²SCAN+rVV10": 3.65, "PBE0-D3(BJ)": 5.74}}, "top": {"distances_Å": {"M–X": 2.13, "M–Y": 1.88, "Y–H": 1.19, "X–H": 1.23}, "Bader_charges": {"M": 2.49, "X": -1.29, "Y": -1.17, "H": 0.64}, "gap_at_Γ_eV": {"r²SCAN+rVV10": 3.54, "PBE0-D3(BJ)": 5.6}}, "products": {"distances_Å": {"M–X": 3.27, "M–Y": 1.77, "Y–H": 1.68, "X–H": 0.99}, "Bader_charges": {"M": 2.49, "X": -1.25, "Y": -1.18, "H": 0.66}, "Y's_neighbours_Å": "C 1.45, Ge 1.77", "gap_at_Γ_eV": {"r²SCAN+rVV10": 3.46, "PBE0-D3(BJ)": 5.53}}, "atoms_about_M_at_the_top_Å": "Ge(M) 0.00 0.00 0.00; O 0.18 -1.69 0.46; O 1.43 0.26 -1.03; O 0.26 1.37 1.10; O(Y) -1.25 -0.05 -1.41; H(H) -2.04 0.03 -0.52; O(X) -2.00 0.18 0.70; C -1.28 -1.27 -2.20; H -0.26 -1.51 -2.50; Ge -0.99 2.58 1.40; H -1.70 -2.09 -1.60; O -1.71 3.01 -0.15; Ge -3.10 -0.70 1.72; H -1.90 -1.06 -3.07; O -3.27 -2.28 0.95; O -2.31 2.31 2.52; O -2.50 -0.99 3.33; O -4.55 0.26 1.74", "rates": {"25 °C": {"log10_prefactor_per_s": 14.8, "log10_rate_once_there_per_s": 1.2, "log10_rate_at_1_bar_per_s": 1.2, "its_range_over_the_methods": [1.2, 2.5], "free_energy_of_reaction_eV": -0.1}, "400 °C": {"log10_prefactor_per_s": 13.8, "log10_rate_once_there_per_s": 7.8, "log10_rate_at_1_bar_per_s": 6.2, "its_range_over_the_methods": [3.6, 6.2], "free_energy_of_reaction_eV": 0.53}, "900 °C": {"log10_prefactor_per_s": 13.5, "log10_rate_once_there_per_s": 10.0, "log10_rate_at_1_bar_per_s": 5.5, "its_range_over_the_methods": [4.1, 5.5], "free_energy_of_reaction_eV": 1.32}}}}, {"cell": 1, "atoms_M_and_X": [29, 66], "chosen_for": "being typical", "outcome": "The path has 2 saddles. The barrier counts from another minimum of the molecule's, which lies 0.77 eV under the path's start. The molecule rests on another atom than M, and the barrier includes its move from there, where it may split more easily.", "over_the_free_gas_and_the_bare_film_eV": {"before the top": {"r²SCAN+rVV10": -0.85, "r²SCAN": -0.51, "rev-vdW-DF2": -0.68, "PBE0-D3(BJ)": -0.65}, "top": {"r²SCAN+rVV10": 0.8, "r²SCAN": 1.2, "rev-vdW-DF2": 0.98, "PBE0-D3(BJ)": 1.1}, "products": {"r²SCAN+rVV10": 0.17, "r²SCAN": 0.58, "rev-vdW-DF2": 0.39, "PBE0-D3(BJ)": 0.42}}, "barrier_eV": {"r²SCAN+rVV10": 1.65, "r²SCAN": 1.71, "rev-vdW-DF2": 1.66, "PBE0-D3(BJ)": 1.75}, "r²SCAN+rVV10": {"zero-point_energies_to_add_eV": {"before the top": 0.1, "top": -0.02, "products": 0.07}, "top's_imaginary_wavenumber_with_the_rest_of_the_film_held_per_cm": 1077, "each_step's_start,_saddle_and_end_over_the_path's_start,_at_the_search's_settings,_eV": [[0.0, 0.85, 0.28], [0.12, 0.31, 0.27]], "bare_film": {"M's_neighbours_Å": "O 1.75, O 1.76, O 1.76, O 1.78", "X's_neighbours_Å": "Ge 1.75, Ge 1.76", "angles_at_X_from_M_degrees": [116], "distances_Å": {"M–X": 1.76}, "Bader_charges": {"M": 2.49, "X": -1.23}, "gap_at_Γ_eV": {"r²SCAN+rVV10": 3.92, "PBE0-D3(BJ)": 6.01}}, "before the top": {"distances_Å": {"M–X": 1.76, "M–Y": 4.25, "Y–H": 0.98, "X–H": 5.33}, "Bader_charges": {"M": 2.49, "X": -1.23, "Y": -1.18, "H": 0.66}, "Y's_neighbours_Å": "H 0.98, C 1.46, Ge 2.13", "other_bonds_changed": {"made": {"Ge–O(Y)": 1}}, "gap_at_Γ_eV": {"r²SCAN+rVV10": 3.53, "PBE0-D3(BJ)": 5.63}}, "top": {"distances_Å": {"M–X": 1.98, "M–Y": 1.9, "Y–H": 1.2, "X–H": 1.26}, "Bader_charges": {"M": 2.5, "X": -1.22, "Y": -1.22, "H": 0.64}, "gap_at_Γ_eV": {"r²SCAN+rVV10": 3.74, "PBE0-D3(BJ)": 5.79}}, "products": {"distances_Å": {"M–X": 2.35, "M–Y": 1.79, "Y–H": 2.6, "X–H": 0.97}, "Bader_charges": {"M": 2.48, "X": -1.22, "Y": -1.18, "H": 0.64}, "Y's_neighbours_Å": "C 1.45, Ge 1.79", "gap_at_Γ_eV": {"r²SCAN+rVV10": 3.18, "PBE0-D3(BJ)": 5.23}}, "atoms_about_M_at_the_top_Å": "Ge(M) 0.00 0.00 0.00; O 1.00 -1.12 -0.92; O 0.01 1.65 -0.69; O 0.88 0.39 1.54; O(Y) -1.22 -1.03 1.04; O(X) -1.63 -0.40 -1.05; H(H) -1.78 -1.12 -0.02; C -0.91 -1.76 2.25; H 0.16 -2.00 2.27; O -2.48 1.81 0.53; Ge -2.92 0.79 -0.84; H -1.18 -1.12 3.08; O -0.08 -3.53 0.11; H -1.50 -2.66 2.30; O -4.31 -0.19 -0.49; O -3.02 -3.38 0.60", "rates": {"25 °C": {"log10_prefactor_per_s": 14.6, "log10_rate_once_there_per_s": -13.3, "log10_rate_at_1_bar_per_s": -13.3, "its_range_over_the_methods": [-16.5, -13.3], "free_energy_of_reaction_eV": 0.79}, "400 °C": {"log10_prefactor_per_s": 13.6, "log10_rate_once_there_per_s": 1.2, "log10_rate_at_1_bar_per_s": -2.4, "its_range_over_the_methods": [-5.4, -2.4], "free_energy_of_reaction_eV": 1.47}, "900 °C": {"log10_prefactor_per_s": 13.2, "log10_rate_once_there_per_s": 6.2, "log10_rate_at_1_bar_per_s": 0.4, "its_range_over_the_methods": [-1.4, 0.4], "free_energy_of_reaction_eV": 2.32}}}, "doubts": ["Some of these results are doubtful; see the notes after them."], "notes_on_the_results": {"doubts": ["The path's stretches weren't all joined by saddles' own descents, so it may have a further hump."]}}, {"cell": 2, "atoms_M_and_X": [17, 51], "chosen_for": "a low top", "outcome": "The path has one saddle. M and X stay bonded in the products.", "over_the_free_gas_and_the_bare_film_eV": {"before the top": {"r²SCAN+rVV10": -0.81, "r²SCAN": -0.48, "rev-vdW-DF2": -0.73, "PBE0-D3(BJ)": -0.61}, "top": {"r²SCAN+rVV10": -0.26, "r²SCAN": 0.05, "rev-vdW-DF2": -0.26, "PBE0-D3(BJ)": -0.07}, "products": {"r²SCAN+rVV10": -0.68, "r²SCAN": -0.36, "rev-vdW-DF2": -0.66, "PBE0-D3(BJ)": -0.5}}, "barrier_eV": {"r²SCAN+rVV10": 0.55, "r²SCAN": 0.54, "rev-vdW-DF2": 0.47, "PBE0-D3(BJ)": 0.54}, "r²SCAN+rVV10": {"zero-point_energies_to_add_eV": {"before the top": 0.07, "top": -0.06, "products": 0.04}, "top's_imaginary_wavenumber_with_the_rest_of_the_film_held_per_cm": 917, "bare_film": {"M's_neighbours_Å": "O 1.74, O 1.75, O 1.76, O 1.77", "X's_neighbours_Å": "Ge 1.75, Ge 1.76", "angles_at_X_from_M_degrees": [113], "distances_Å": {"M–X": 1.75}, "Bader_charges": {"M": 2.48, "X": -1.21}, "gap_at_Γ_eV": {"r²SCAN+rVV10": 3.8, "PBE0-D3(BJ)": 5.89}}, "before the top": {"distances_Å": {"M–X": 1.78, "M–Y": 2.08, "Y–H": 0.97, "X–H": 2.19}, "Bader_charges": {"M": 2.53, "X": -1.23, "Y": -1.19, "H": 0.66}, "Y's_neighbours_Å": "H 0.97, C 1.45, Ge 2.08", "gap_at_Γ_eV": {"r²SCAN+rVV10": 3.62, "PBE0-D3(BJ)": 5.69}}, "top": {"distances_Å": {"M–X": 1.98, "M–Y": 1.87, "Y–H": 1.22, "X–H": 1.22}, "Bader_charges": {"M": 2.53, "X": -1.25, "Y": -1.18, "H": 0.65}, "gap_at_Γ_eV": {"r²SCAN+rVV10": 3.7, "PBE0-D3(BJ)": 5.78}}, "products": {"distances_Å": {"M–X": 2.13, "M–Y": 1.77, "Y–H": 1.99, "X–H": 0.98}, "Bader_charges": {"M": 2.52, "X": -1.27, "Y": -1.17, "H": 0.68}, "Y's_neighbours_Å": "C 1.44, Ge 1.77", "gap_at_Γ_eV": {"r²SCAN+rVV10": 3.15, "PBE0-D3(BJ)": 5.2}}, "atoms_about_M_at_the_top_Å": "Ge(M) 0.00 0.00 0.00; O 1.17 1.24 0.50; O -1.57 0.72 -0.39; O -0.53 -0.55 1.62; O(Y) 0.45 -1.73 -0.55; O(X) 0.74 0.05 -1.84; H(H) 0.76 -1.14 -1.57; C -0.31 -2.94 -0.34; H -0.51 -3.03 0.73; Ge 2.20 1.00 -2.13; H -1.24 -2.92 -0.91; O 3.29 0.67 -0.82; H 0.32 -3.77 -0.67; O 1.62 2.65 -2.38; O 3.24 -1.93 -2.16; O 3.05 0.49 -3.59", "rates": {"25 °C": {"log10_prefactor_per_s": 15.0, "log10_rate_once_there_per_s": 5.7, "log10_rate_at_1_bar_per_s": 5.7, "its_range_over_the_methods": [4.4, 7.1], "free_energy_of_reaction_eV": -0.14}, "400 °C": {"log10_prefactor_per_s": 13.9, "log10_rate_once_there_per_s": 9.8, "log10_rate_at_1_bar_per_s": 6.9, "its_range_over_the_methods": [4.6, 6.9], "free_energy_of_reaction_eV": 0.47}, "900 °C": {"log10_prefactor_per_s": 13.5, "log10_rate_once_there_per_s": 11.2, "log10_rate_at_1_bar_per_s": 6.3, "its_range_over_the_methods": [4.9, 6.3], "free_energy_of_reaction_eV": 1.23}}}}, {"cell": 2, "atoms_M_and_X": [30, 91], "chosen_for": "being typical", "outcome": "The path has 2 saddles. The barrier counts from another minimum of the molecule's, which lies 0.66 eV under the path's start. The molecule rests on another atom than M, and the barrier includes its move from there, where it may split more easily. The products' lowest form is 0.11 eV under the path's own end.", "over_the_free_gas_and_the_bare_film_eV": {"before the top": {"r²SCAN+rVV10": -1.22, "r²SCAN": -0.86, "rev-vdW-DF2": -1.04, "PBE0-D3(BJ)": -1.03}, "top": {"r²SCAN+rVV10": 0.79, "r²SCAN": 1.21, "rev-vdW-DF2": 0.94, "PBE0-D3(BJ)": 1.07}, "products": {"r²SCAN+rVV10": 0.32, "r²SCAN": 0.73, "rev-vdW-DF2": 0.55, "PBE0-D3(BJ)": 0.52}}, "barrier_eV": {"r²SCAN+rVV10": 2.01, "r²SCAN": 2.07, "rev-vdW-DF2": 1.99, "PBE0-D3(BJ)": 2.1}, "r²SCAN+rVV10": {"zero-point_energies_to_add_eV": {"before the top": 0.1, "top": -0.03, "products": 0.09}, "top's_imaginary_wavenumber_with_the_rest_of_the_film_held_per_cm": 841, "each_step's_start,_saddle_and_end_over_the_path's_start,_at_the_search's_settings,_eV": [[0.0, 1.35, 1.15], [1.15, 1.27, 1.03]], "bare_film": {"M's_neighbours_Å": "O 1.74, O 1.75, O 1.75, O 1.76", "X's_neighbours_Å": "Ge 1.74, Ge 1.75", "angles_at_X_from_M_degrees": [126], "distances_Å": {"M–X": 1.74}, "Bader_charges": {"M": 2.5, "X": -1.25}, "gap_at_Γ_eV": {"r²SCAN+rVV10": 3.8, "PBE0-D3(BJ)": 5.89}}, "before the top": {"distances_Å": {"M–X": 1.74, "M–Y": 4.94, "Y–H": 0.99, "X–H": 4.06}, "Bader_charges": {"M": 2.5, "X": -1.26, "Y": -1.22, "H": 0.69}, "Y's_neighbours_Å": "H 0.99, C 1.45, Ge 1.97", "other_bonds_changed": {"made": {"Ge–O(Y)": 1}}, "gap_at_Γ_eV": {"r²SCAN+rVV10": 3.55, "PBE0-D3(BJ)": 5.63}}, "top": {"distances_Å": {"M–X": 1.96, "M–Y": 1.89, "Y–H": 1.25, "X–H": 1.19}, "Bader_charges": {"M": 2.51, "X": -1.25, "Y": -1.21, "H": 0.65}, "gap_at_Γ_eV": {"r²SCAN+rVV10": 3.28, "PBE0-D3(BJ)": 5.34}}, "products": {"distances_Å": {"M–X": 3.05, "M–Y": 1.76, "Y–H": 3.44, "X–H": 0.98}, "Bader_charges": {"M": 2.5, "X": -1.25, "Y": -1.19, "H": 0.65}, "Y's_neighbours_Å": "C 1.46, Ge 1.76", "gap_at_Γ_eV": {"r²SCAN+rVV10": 3.42, "PBE0-D3(BJ)": 5.5}}, "atoms_about_M_at_the_top_Å": "Ge(M) 0.00 0.00 0.00; O -0.44 1.64 -0.51; O -0.15 -1.22 -1.30; O 1.77 0.31 -0.02; O(Y) -1.65 -0.59 0.73; O(X) 0.15 -0.26 1.93; H(H) -0.93 -0.70 1.74; C -2.77 -1.19 0.08; O 0.40 -2.91 0.78; H -2.89 -0.76 -0.92; Ge 0.02 1.04 3.13; H -2.62 -2.26 -0.03; O 0.76 2.52 2.54; O -3.30 1.37 0.81; H -3.66 -1.01 0.68; O -1.74 1.20 3.33; O 0.87 0.52 4.55; O -1.94 -2.55 3.53", "rates": {"25 °C": {"log10_prefactor_per_s": 14.4, "log10_rate_once_there_per_s": -19.6, "log10_rate_at_1_bar_per_s": -19.6, "its_range_over_the_methods": [-21.0, -19.1], "free_energy_of_reaction_eV": 0.97}, "400 °C": {"log10_prefactor_per_s": 13.4, "log10_rate_once_there_per_s": -1.7, "log10_rate_at_1_bar_per_s": -2.4, "its_range_over_the_methods": [-5.4, -2.4], "free_energy_of_reaction_eV": 1.7}, "900 °C": {"log10_prefactor_per_s": 13.1, "log10_rate_once_there_per_s": 4.4, "log10_rate_at_1_bar_per_s": 0.4, "its_range_over_the_methods": [-1.4, 0.4], "free_energy_of_reaction_eV": 2.61}}}}, {"cell": 3, "atoms_M_and_X": [14, 58], "chosen_for": "being typical", "outcome": "The path has one saddle. M and X stay bonded in the products.", "over_the_free_gas_and_the_bare_film_eV": {"before the top": {"r²SCAN+rVV10": -0.74, "r²SCAN": -0.32, "rev-vdW-DF2": -0.52, "PBE0-D3(BJ)": -0.51}, "top": {"r²SCAN+rVV10": 0.78, "r²SCAN": 1.22, "rev-vdW-DF2": 0.93, "PBE0-D3(BJ)": 1.07}, "products": {"r²SCAN+rVV10": 0.22, "r²SCAN": 0.65, "rev-vdW-DF2": 0.42, "PBE0-D3(BJ)": 0.49}}, "barrier_eV": {"r²SCAN+rVV10": 1.52, "r²SCAN": 1.54, "rev-vdW-DF2": 1.45, "PBE0-D3(BJ)": 1.58}, "r²SCAN+rVV10": {"zero-point_energies_to_add_eV": {"before the top": 0.11, "top": -0.03, "products": 0.08}, "top's_imaginary_wavenumber_with_the_rest_of_the_film_held_per_cm": 1168, "bare_film": {"M's_neighbours_Å": "O 1.75, O 1.76, O 1.77, O 1.77", "X's_neighbours_Å": "Ge 1.75, Ge 1.76", "angles_at_X_from_M_degrees": [126], "distances_Å": {"M–X": 1.76}, "Bader_charges": {"M": 2.48, "X": -1.25}, "gap_at_Γ_eV": {"r²SCAN+rVV10": 3.62, "PBE0-D3(BJ)": 5.71}}, "before the top": {"distances_Å": {"M–X": 1.78, "M–Y": 2.16, "Y–H": 0.98, "X–H": 2.93}, "Bader_charges": {"M": 2.51, "X": -1.24, "Y": -1.2, "H": 0.66}, "Y's_neighbours_Å": "H 0.98, C 1.45", "gap_at_Γ_eV": {"r²SCAN+rVV10": 3.25, "PBE0-D3(BJ)": 5.34}}, "top": {"distances_Å": {"M–X": 1.95, "M–Y": 1.88, "Y–H": 1.24, "X–H": 1.23}, "Bader_charges": {"M": 2.5, "X": -1.24, "Y": -1.21, "H": 0.64}, "gap_at_Γ_eV": {"r²SCAN+rVV10": 2.92, "PBE0-D3(BJ)": 4.97}}, "products": {"distances_Å": {"M–X": 2.06, "M–Y": 1.81, "Y–H": 2.36, "X–H": 0.99}, "Bader_charges": {"M": 2.49, "X": -1.27, "Y": -1.17, "H": 0.67}, "Y's_neighbours_Å": "C 1.44, Ge 1.81", "gap_at_Γ_eV": {"r²SCAN+rVV10": 2.17, "PBE0-D3(BJ)": 4.22}}, "atoms_about_M_at_the_top_Å": "Ge(M) 0.00 0.00 0.00; O 0.39 -0.81 1.51; O -1.38 -0.67 -0.96; O -0.81 1.51 0.59; O(Y) 1.25 -1.14 -0.83; O(X) 1.28 1.07 -1.00; H(H) 1.57 -0.06 -1.36; C 0.94 -2.54 -0.86; H 0.73 -2.86 0.16; Ge -1.95 2.21 -0.53; H 0.08 -2.72 -1.50; Ge 2.69 1.79 -0.17; O 3.06 0.48 0.97; H 1.80 -3.07 -1.25; O 2.36 3.37 0.47; O 3.07 -0.24 -2.88; O 1.20 1.85 -3.77; O 3.98 1.93 -1.34", "rates": {"25 °C": {"log10_prefactor_per_s": 15.0, "log10_rate_once_there_per_s": -10.8, "log10_rate_at_1_bar_per_s": -10.8, "its_range_over_the_methods": [-16.9, -10.8], "free_energy_of_reaction_eV": 0.86}, "400 °C": {"log10_prefactor_per_s": 13.8, "log10_rate_once_there_per_s": 2.4, "log10_rate_at_1_bar_per_s": -2.4, "its_range_over_the_methods": [-5.7, -2.4], "free_energy_of_reaction_eV": 1.58}, "900 °C": {"log10_prefactor_per_s": 13.5, "log10_rate_once_there_per_s": 6.9, "log10_rate_at_1_bar_per_s": 0.2, "its_range_over_the_methods": [-1.6, 0.2], "free_energy_of_reaction_eV": 2.49}}}}], "run_times": ["r²SCAN+rVV10 relaxation of the film alone, in VASP, 3 runs (108 atoms): 609 to 885 s each on 16 vCPUs (AMD EPYC, Intel Xeon).", "a search for the reaction's paths with the learned potential PET-MAD and D3(BJ), 3 runs (114 atoms): 2,899 to 4,826 s each on 8 vCPUs (AMD EPYC, Intel Xeon).", "r²SCAN+rVV10 search for the saddle and its two sides, in VASP, with the learned potential PET-MAD choosing the steps, 6 runs (114 atoms): 3,524 to 7,013 s each on 16 vCPUs (AMD EPYC, Intel Xeon).", "r²SCAN+rVV10 relaxation of the products, in VASP, with the learned potential PET-MAD choosing the steps, 6 runs (114 atoms): 419 to 2,092 s each on 16 vCPUs (AMD EPYC, Intel Xeon).", "r²SCAN+rVV10 relaxation of the film once the gas is taken out, in VASP, with the learned potential PET-MAD choosing the steps, 6 runs (108 atoms): 778 to 2,011 s each on 16 vCPUs (AMD EPYC, Intel Xeon).", "a search for the molecule's other poses with the learned potential PET-MAD and D3(BJ), 6 runs (114 atoms): 81 to 162 s each on 4 vCPUs (AMD EPYC, Intel Xeon).", "single points in r²SCAN+rVV10, then rev-vdW-DF2, then r²SCAN, then PBE0-D3(BJ), in VASP, 22 runs (6 to 114 atoms): 226 to 8,762 s each on 16 vCPUs (AMD EPYC, Intel Xeon).", "r²SCAN+rVV10 vibrations of the reacting atoms, by finite differences, in VASP, 24 runs (108 to 114 atoms): 1,304 to 9,528 s each on 16 vCPUs (AMD EPYC, Intel Xeon).", "r²SCAN+rVV10 single points with no spin, opposed spins and as a triplet, in VASP, 12 runs (114 atoms): 1,302 to 7,250 s each on 16 vCPUs (AMD EPYC, Intel Xeon).", "r²SCAN+rVV10 relaxation of the intact molecule, in VASP, with the learned potential PET-MAD choosing the steps, 2 runs (114 atoms): 574 to 1,085 s each on 16 vCPUs (Intel Xeon).", "r²SCAN+rVV10 relaxation and vibrations of the free gas, in VASP (6 atoms): 964 s on 16 vCPUs (AMD EPYC)."]}